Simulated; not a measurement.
{"formula": "Y6PoO12", "space_group": "R-3", "property": "spin–orbit splittings at the band edges", "method": {"name": "r²SCAN with spin–orbit coupling", "program": "dft", "known_error": "In our tests on 11 semiconductors with no atom heavier than tellurium, r²SCAN's split-off energies were typically 5% under the measured ones (in Carrier and Wei, arXiv:cond-mat/0403409), while its gaps are usually too narrow, and its spin splittings have had only one test against measurement (Sakano et al., arXiv:1205.3005)."}, "notes": ["The bands, and so the gap, were made self-consistent with spin–orbit coupling, with no atom moved.", "The crystal has an inversion, which with time reversal keeps every level twofold, so no band's spins are split.", "Coordinates of k are in the reciprocal axes of the conventional cell.", "The remaining notes are on the crystal's structure and ground state.", "Nearly all the compounds of Po from which the hull is built are copies of like elements' compounds, so a missing competing phase is likelier than usual."], "caution": "The crystal's structure or ground state is in some doubt; see the notes after the results.", "values": {"r²SCAN_gap_without_the_coupling_eV": 1.84, "r²SCAN_gap_with_the_coupling_eV": 1.88, "valence_top_at": "near k = (0.53, −0.4, 0.24)", "conduction_bottom_at": "Γ", "valence_spin_splitting_meV": 0, "valence_spin_splitting_coefficient_α_eV_Å": 0, "conduction_spin_splitting_meV": 0, "conduction_spin_splitting_coefficient_α_eV_Å": 0}, "structure": {"cell": {"a": 9.882, "c": 9.393}, "sites": [["Y", "18f", 0.0392, 0.2517, 0.6425], ["Po", "3a", 0, 0, 0], ["O", "18f", 0.0307, 0.2223, 0.3996], ["O", "18f", 0.0409, 0.1944, 0.8866]], "relaxed_in": "r²SCAN", "starting_structure": "a guess, made by putting other elements into another crystal's structure, with its cell estimated from like compounds, by learned potentials and a fit to DFT's volumes"}, "ground_state": {"method": "r²SCAN", "program": "dft", "energy_above_hull_meV_per_atom": 0, "magnetic_order": "none"}, "notes_on_the_results": {"notes": ["Without the coupling, neither edge is a threefold level that lies clear of the other bands, so no split-off energy is given.", "The remaining notes are on the crystal's structure and ground state.", "Spin–orbit coupling narrows the gap in r²SCAN little, if at all. In our tests on such compounds of Pb, Bi or Po, that gap was typically 20 to 30% narrower than HSE06's, which may itself be too wide."]}, "run_times": {"this_property": ["r²SCAN+SOC single point with band energies (19 atoms, 54 k-points, with a search for the band edges over many further k-points): 3.1 min on 16 vCPUs (AMD EPYC)."]}}